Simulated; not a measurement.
{"formula": "BaCo2Ga2", "space_group": "Fddd", "property": "orbital make-up of the electronic states", "method": {"name": "r²SCAN, with Löwdin's projections of the states", "program": "our DFT code", "known_error": "In our tests on 61 crystals, our DFT code and VASP agreed within 0.05 eV on a centre and 1 point on a share nine times in ten, but another choice of orbitals often changes a share by 10 to 60% of itself, and typically moves a centre by 0.1 eV, or by 0.3 for an early metal's d and 0.7 for a metal's p."}, "notes": ["Our DFT code projects the states on free atoms' orbitals, made orthogonal by Löwdin's method, and our own script averages over energy, so counts and shares are approximate.", "A shell's centre is the mean energy of the middle 80% of its filled states, over all its element's atoms, and its marks are the means around their 10% and 90% points. Its count includes its share of the bonds, so a formally empty shell has one too.", "Energies are from the Fermi level, and states are counted down to −12 eV, or −17 for Ba 5p, Ga 4s and Ga 4p. A shell may have gaps between its marks, so its centre is a mean and needn't be a level. Weight in a distant band can pull a mark far out, and the centre too.", "Densities of states are of both spins, and are converged to about 5%, except beside narrow peaks and in dips. Those at the Fermi level are averaged over about 0.1 eV, so beside a steep edge they take in its tail.", "The rest of the states lies in shells that aren't named, such as most elements' outer s, or in no orbital, as between the atoms. Most metals' empty p shells aren't projected on, so their neighbours' counts and shares take in part of that weight.", "The empty d shell of Ba is projected on for the shares, and not for the counts.", "The d shell of Ba is wide enough to take in part of the neighbours' states, so its weight at the Fermi level can be too high.", "These states are calculated without spin–orbit coupling, which would split Ba 5p.", "The remaining notes are on the crystal's structure and ground state.", "r²SCAN puts the magnetic metals Cr, Fe and Co too low in energy beside many of their compounds, so one that has been made can seem unstable, most of all where that element is among its competing phases.", "r²SCAN can give a metal moments that are too large, or that the real one lacks, and can choose the wrong order."], "values": {"filled_shells": {"Ba 5p": {"electrons_per_atom": 5.9, "centre_eV": -13.33, "lower_mark_eV": -13.6, "upper_mark_eV": -12.4}, "Co 3d": {"electrons_per_atom": 7.9, "centre_eV": -1.68, "lower_mark_eV": -3.0, "upper_mark_eV": -0.5}, "Ga 4s": {"electrons_per_atom": 1.4, "centre_eV": -6.32, "lower_mark_eV": -7.8, "upper_mark_eV": -3.1}, "Ga 4p": {"electrons_per_atom": 2.5, "centre_eV": -2.23, "lower_mark_eV": -6.1, "upper_mark_eV": -0.7}}, "states_at_the_fermi_level_per_eV_per_atom": 0.2, "mean_states_per_eV_per_atom_in_ranges_from_the_fermi_level": {"−1.5 to 0 eV": 1.32, "−0.3 to 0 eV": 0.61, "0 to 0.3 eV": 0.47, "0 to 1.5 eV": 0.72}, "shares_at_the_fermi_level_percent": {"Co 3d": 56, "Ga 4p": 23, "Ba 5d": 13, "Ga 4s": 2, "the rest": 6}, "states_at_the_fermi_level_per_eV_per_atom_of_its_element": {"Ba 5d": 0.13, "Co 3d": 0.28, "Ga 4s": 0.008, "Ga 4p": 0.11}}, "structure": {"origin_choice": 2, "cell": {"a": 6.137, "b": 10.593, "c": 12.384}, "sites": [["Ba", "8a", 0.125, 0.125, 0.125], ["Co", "16g", 0.125, 0.125, 0.5081], ["Ga", "16f", 0.125, 0.445, 0.125]], "relaxed_in": "r²SCAN", "starting_structure": "a guess, made by putting other elements into a known structure and scaling its cell"}, "ground_state": {"method": "r²SCAN", "program": "our DFT code", "energy_above_hull_meV_per_atom": 248, "magnetic_order": "antiferromagnetic"}, "notes_on_the_results": {"notes": ["Within 1.5 eV of the Fermi level the density of states, per eV and atom and averaged over about 0.1 eV, is highest (2.25) at −1.20 eV. It stays above half of that from −1.48 to −0.58 eV. Within 1.5 eV of the Fermi level it is lowest (0.20) at the Fermi level."]}, "run_times": {"this_property": ["Our DFT code, r²SCAN single point with density of states, 2 runs (10 atoms, 7×7×7 k-mesh, 14×14×14 k-mesh for the density of states, spin-polarised): 3.1 to 3.5 min each on 16 vCPUs (AMD EPYC).", "Of these, the runs added for the analysis of the shells (methods run: r²SCAN) used 56 vCPU-minutes.", "Of these, the runs added for the analysis of the Fermi level (methods run: r²SCAN) used 49 vCPU-minutes.", "A calculation may also rest on runs that weren't added for it."]}}